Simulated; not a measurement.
{"formula": "Cu2SnS3", "space_group": "Cc", "property": "orbital make-up of the electronic states", "method": {"name": "r²SCAN, with Löwdin's projections of the states", "program": "our DFT code", "known_error": "In our tests on 61 crystals, our DFT code and VASP agreed within 0.05 eV on a centre and 1 point on a share nine times in ten, but another choice of orbitals often changes a share by 10 to 60% of itself, and typically moves a centre by 0.1 eV, or by 0.3 for an early metal's d and 0.7 for a metal's p."}, "notes": ["Our DFT code projects the states on free atoms' orbitals, made orthogonal by Löwdin's method, and our own script averages over energy, so counts and shares are approximate.", "A shell's centre is the mean energy of the middle 80% of its filled states, over all its element's atoms, and its marks are the means around their 10% and 90% points. Its count includes its share of the bonds, so a formally empty shell has one too.", "Energies are from the Fermi level, and states are counted down to −12 eV, or −17 for Sn 5s, Sn 5p and S 3p. A shell may have gaps between its marks, so its centre is a mean and needn't be a level. Weight in a distant band can pull a mark far out, and the centre too.", "Densities of states are of both spins, and are converged to about 5%, except beside narrow peaks and in dips. Those at the Fermi level are averaged over about 0.1 eV, so beside a steep edge they take in its tail.", "The rest of the states lies in shells that aren't named, such as most elements' outer s, or in no orbital, as between the atoms. Most metals' empty p shells aren't projected on, so their neighbours' counts and shares take in part of that weight.", "These states are calculated without spin–orbit coupling, which would split Sn 5p.", "The remaining notes are on the crystal's structure and ground state.", "r²SCAN puts Cu's and Ag's filled d levels too high, so such a compound's gap is typically 0.6 to 1.1 eV too narrow, and can close."], "structure": {"cell": {"a": 6.642, "b": 11.503, "c": 6.664, "beta": 109.65}, "sites": [["Cu", "4a", 0, 0.0816, 0], ["Cu", "4a", 0.0091, 0.2478, 0.4991], ["Sn", "4a", 0.0205, 0.4071, 0.0164], ["S", "4a", 0.3707, 0.0904, 0.1166], ["S", "4a", 0.3752, 0.2608, 0.6348], ["S", "4a", 0.4056, 0.4154, 0.135]], "relaxed_in": "r²SCAN", "starting_structure": "a measured one from the Crystallography Open Database"}, "values": {"filled_shells": {"Cu 3d": {"electrons_per_atom": 9.7, "centre_eV": -2.23, "lower_mark_eV": -4.3, "upper_mark_eV": -1.1}, "Sn 5s": {"electrons_per_atom": 1.3, "centre_eV": -9.11, "lower_mark_eV": -15.0, "upper_mark_eV": -3.7}, "Sn 5p": {"electrons_per_atom": 1.9, "centre_eV": null, "lower_mark_eV": null, "upper_mark_eV": -2.1}, "S 3p": {"electrons_per_atom": 4.8, "centre_eV": -4.53, "lower_mark_eV": -6.8, "upper_mark_eV": -1.2}}, "states_at_the_fermi_level_per_eV_per_atom": 0.006, "mean_states_per_eV_per_atom_in_ranges_from_the_fermi_level": {"−1.5 to 0 eV": 0.7, "−0.3 to 0 eV": 0.13, "0 to 0.3 eV": 0.004, "0 to 1.5 eV": 0.22}, "shares_at_the_fermi_level_percent": {"Cu 3d": 47, "S 3p": 47, "Sn 5p": 2, "Sn 5s": 1, "the rest": 3}, "states_at_the_fermi_level_per_eV_per_atom_of_its_element": {"Cu 3d": 0.008, "Sn 5s": 0.0, "Sn 5p": 0.001, "S 3p": 0.005}}, "ground_state": {"method": "r²SCAN", "program": "our DFT code", "energy_above_hull_meV_per_atom": 19, "magnetic_order": "none"}, "notes_on_the_results": {"notes": ["Part of Sn 5p lies far down, among the s bands, which pull its lower mark down to −14.4 eV, and can pull its centre too, which comes out at −6.83 eV, so neither is given as a value.", "Within 1.5 eV of the Fermi level the density of states, per eV and atom and averaged over about 0.1 eV, is highest (1.40) at the lower end of that range. Within 1.5 eV of the Fermi level it is lowest (0.003) at +0.10 eV."]}, "run_times": {"this_property": ["Our DFT code, r²SCAN single point with density of states (12 atoms, 294 k-points, 1,584-point k-mesh for the density of states): 1.9 min on 16 vCPUs (Intel Xeon)."]}}